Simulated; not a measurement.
{"formula": "Rb", "space_group": "Im-3m", "property": "the elastic constants, and the bulk, shear and Young's moduli, in HSE06+D3", "method": {"name": "small strains in HSE06, starting from the crystal as relaxed in HSE06+D3", "program": "dft", "run_in": "HSE06+D3", "as_run": ["The DFT code strained the relaxed crystal in HSE06+D3. Its stresses are corrected for a coarse k-mesh by runs of r²SCAN+rVV10. r²SCAN+rVV10 has next to no gap there, so a second coarse mesh checks that correction."], "in_general": "The crystal is relaxed in HSE06, with D3 dispersion if its ground state is in HSE06+D3 or has layers, chains or molecules, and strained slightly along each independent direction, in its magnetic order. Each cell's atoms are relaxed on a coarse k-mesh, and r²SCAN's change of stress on a fine one corrects for that, except in magnetic, correlated or nearly gapless insulators. The moduli are Hill's means at 0 K. The DFT code relaxes the crystal and each strained cell's atoms, and gives the stresses. Our own scripts combine them and fit the constants."}, "notes": ["The DFT code strained the relaxed crystal in HSE06+D3. Its stresses are corrected for a coarse k-mesh by runs of r²SCAN+rVV10. r²SCAN+rVV10 has next to no gap there, so a second coarse mesh checks that correction."], "caution": "Some of these results are doubtful; see the notes after them.", "structure": {"cell": {"a": 5.54}, "sites": [["Rb", "2a", 0, 0, 0]], "relaxed_in": "HSE06+D3", "starting_structure": "a measured one from the Crystallography Open Database"}, "values": {"bulk_modulus_in_HSE06+D3_in_GPa": 3, "shear_modulus_in_HSE06+D3_in_GPa": 1, "Young's_modulus_in_HSE06+D3_in_GPa": 3}, "notes_on_the_results": {"notes": ["Elastic constants in GPa (atoms relaxed under strains of about 2%): C₁₁ = 3.7, C₁₂ = 3.0, C₄₄ = 2.3.", "A polycrystal, by Hill's mean: bulk modulus 3.2 GPa, shear modulus 1.1 GPa, Young's modulus 3.0 GPa, Poisson's ratio 0.34. The crystal is so anisotropic that the mean is only a rough guide, since Reuss's and Voigt's bounds put the shear modulus between 0.7 and 1.5 GPa.", "With 729 k-points on the coarse mesh in place of 512, the bulk and shear moduli are 3.2 and 1.2 GPa, and single strains' stiffnesses move by up to 9%.", "Held at HSE06+D3's lattice and not its own, and with its atoms relaxed, r²SCAN+rVV10 gives a bulk modulus of 3.7 GPa and a shear modulus of 1.1 GPa."], "on_the_method": {"caveats": ["With 729 k-points on the coarse mesh in place of 512, the bulk and shear moduli are 3.2 and 1.2 GPa, and single strains' stiffnesses move by up to 9%."]}}, "run_times": {"this_calculation": ["r²SCAN+rVV10 relaxation in a fixed cell for the elastic constants (1 atom, 17×17×17 k-mesh, 1 step): 8 s on 4 vCPUs (Intel Xeon).", "r²SCAN+rVV10 relaxation in a fixed cell for the elastic constants, 2 runs (1 atom, 17×17×17 k-mesh, 1 step): 5 s each on 16 vCPUs (AMD EPYC).", "HSE06+D3 relaxation in a fixed cell for the elastic constants, 2 runs (1 atom, 8×8×8 k-mesh, 1 step): 14 to 48 s each on 16 vCPUs (AMD EPYC).", "r²SCAN+rVV10 single point for the elastic constants, 6 runs (1 atom): from 3 s (8×8×8 k-mesh) to 7 s (17×17×17 k-mesh) on 4 vCPUs (AMD EPYC), summing to 26 s.", "HSE06+D3 single point for the elastic constants, 2 runs (1 atom, 9×9×9 k-mesh): 29 to 56 s each on 16 vCPUs (AMD EPYC).", "Together these used 44 vCPU-minutes."]}}